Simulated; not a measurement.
{"formula": "Fr2CaBr4", "space_group": "I4/mmm", "property": "band gap", "method": {"name": "HSE06, without phonons or spin–orbit coupling, but for the values that name the coupling", "program": "dft"}, "notes": ["The change that spin–orbit coupling makes to the gap is from HSE06 made self-consistent with it.", "Coordinates of k are in the reciprocal axes of the conventional cell.", "The remaining notes are on the crystal's structure and ground state.", "Nearly all the compounds of Fr from which the hull is built are copies of like elements' compounds, so a missing competing phase is likelier than usual."], "values": {"band_gap_eV": 5.33, "gap_type": "indirect", "valence_top_at": "zone-boundary point k = (0.5, 0.5, 0)", "conduction_bottom_at": "Γ", "least_direct_gap_eV": 5.41, "least_direct_gap_at": "Γ", "band_gap_with_spin_orbit_eV": 5.19, "gap_type_with_spin_orbit": "direct, or nearly so", "least_direct_gap_with_spin_orbit_eV": 5.19}, "structure": {"cell": {"a": 5.635, "c": 18.223}, "sites": [["Fr", "4e", 0, 0, 0.3574], ["Ca", "2a", 0, 0, 0], ["Br", "4c", 0, 0.5, 0], ["Br", "4e", 0, 0, 0.158]], "relaxed_in": "r²SCAN+rVV10", "starting_structure": "a guess, made by putting other elements into another crystal's structure, with its cell estimated from like compounds, by learned potentials and a fit to DFT's volumes"}, "ground_state": {"method": "r²SCAN+rVV10", "program": "dft", "energy_above_hull_meV_per_atom": 9, "band_gap_eV": 4.71, "band_gap_with_spin_orbit_eV": 4.6, "magnetic_order": "none"}, "notes_on_the_results": {"on_the_method": {"known_error": "In our tests on ten ionic halides to which it gave 4 to 6 eV, HSE06 was 1.1 to 2.6 eV narrower than the measured band gap."}}, "run_times": {"this_property": ["HSE06 single point with band energies, 2 runs (7 atoms): 11 s (3×3×3 k-mesh, bands at 2 k-points) and 16 s (25 k-points, bands at 5 k-points) on 16 vCPUs (Intel Xeon).", "HSE06+SOC single point with band energies (7 atoms, 3×3×3 k-mesh, bands at 2 k-points): 4.2 min on 32 vCPUs (AMD EPYC).", "Together these used 2.4 vCPU-hours."]}}